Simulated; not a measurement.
{"material": "amorphous Al₀.₆Ge₀.₄O₁.₇ on 4H-SiC", "family": "amorphous insulators on GaN and silicon carbide", "design": {"channel": "4H-SiC", "host": "Al", "guest": "Ge", "share": 0.4, "nitrogen": 0}, "what": "one periodic stack of amorphous Al₀.₆Ge₀.₄O₁.₇ and 4H-SiC(0001), with two interfaces", "formula": "Al24C120Ge16H24O80Si120", "method": "Quenched from the melt with the learned potential PET-MAD, and partly relaxed in r²SCAN with the channel's inner planes held. The barriers use this stack's line-up, HSE06 edges for the channel, and dielectric-dependent PBE0 edges for the vibrating glass. The channel is two mirrored halves, whose backs are capped with hydrogen and face each other across a gap.", "check_against_measurements": {"summary": "Barriers for holes were compared with 18 photoemission values from three groups, mostly of simple oxides on GaN. A change of insulator within one group's values was 0.63 eV off, against 1.03 eV for predicting no change, but among the metal oxides alone it was hardly better than predicting no change. Barriers for electrons failed the same check (1.6 eV off, no better than no change), and oxynitrides, the interface's own dipole and the other properties are unchecked.", "properties": {"barrier for holes": {"bar": "missed, with an error in a change of 0.63 eV, where 0.5 was allowed and predicting no change gives 1.03", "least_change_taken_as_resolved": "0.65 eV"}}, "failed": {"barrier for electrons": "an error in a change of 1.63 eV, against a bar of 0.50 and 1.60 for predicting no change"}}, "known_limit": "Against 12 measured cases on GaN and SiC, ten of this method's conduction edges were within about 0.8 eV, as often high as low. MgO's was about 3 eV too low, and that of an oxide of Al and Ti 1.5 eV too high. So a change in the barrier for electrons between insulators was no better than predicting none.", "caveats": ["By our own rule, a cell is partly crystallised if its cations' strongest Bragg peak is over half a perfect crystal's. Glassy ones have 0.15 to 0.4 of it, and some lie between.", "The hybrid's gaps of these glasses can miss those of real films by about 2 eV either way. Silica's is 9.9 eV against a measured 8.9 (Afanas'ev and Stesmans, 2000), and MgO's barriers on GaN are 2.3 eV for holes and 0.1 for electrons, against a measured 1.2 and 2.8 (Supardan and colleagues, 2019)."], "against_photoemission": "This very pair wasn't compared. In the check's Al₂O₃ on 4H-SiC, the insulator's conduction edge over the channel's valence edge is 0.82 eV below one group's measured value, and the barrier for holes is 0.71 eV above one group's measured value. This design may miss by another amount.", "quench_ps": 14.1, "partly_crystallised": false, "strongest_bragg_peak_of_the_cations": 0.283, "barriers_ev": {"electrons": 1.19, "holes": 2.447}, "r2scan_gap_at_one_k_point_ev": 2.665, "largest_force_left_ev_angstrom": 0.307, "structure_from_learned_potential": {"lattice_angstrom": [[9.228, 5.328, 0.0], [-9.228, 5.328, 0.0], [0.0, 0.0, 46.044]], "sites_fractional": [["Si", 0.0018, 0.5088, 0.594], ["Si", 0.1628, 0.8392, 0.5955], ["Si", 0.0038, 0.0096, 0.5958], ["Si", 0.1668, 0.3404, 0.5958], ["Si", 0.3338, 0.6714, 0.5937], ["Si", 0.333, 0.169, 0.5975], ["Si", 0.5021, 0.5078, 0.5963], ["Si", 0.6628, 0.8369, 0.5944], ["Si", 0.5015, 0.0082, 0.5948], ["Si", 0.6762, 0.3396, 0.595], ["Si", 0.8335, 0.6711, 0.5943], ["Si", 0.8328, 0.1697, 0.5939], ["C", 0.1683, 0.6746, 0.5814], ["C", 0.3319, 0.0037, 0.5823], ["C", 0.1704, 0.1743, 0.5822], ["C", 0.3349, 0.5036, 0.5816], ["C", 0.499, 0.8392, 0.5809], ["C", 0.5027, 0.3376, 0.5843], ["C", 0.6668, 0.6713, 0.5816], ["C", 0.8338, 0.0022, 0.5819], ["C", 0.6683, 0.1711, 0.5805], ["C", 0.8362, 0.507, 0.5804], ["C", 0.9988, 0.8397, 0.5816], ["C", 1.0, 0.3389, 0.5816], ["Si", 0.167, 0.6685, 0.5403], ["Si", 0.3327, 0.0004, 0.5409], ["Si", 0.1677, 0.1682, 0.5409], ["Si", 0.3336, 0.4999, 0.5406], ["Si", 0.4997, 0.8345, 0.5402], ["Si", 0.4999, 0.3339, 0.5415], ["Si", 0.6666, 0.6673, 0.5405], ["Si", 0.8335, 0.9999, 0.5406], ["Si", 0.667, 0.1674, 0.5401], ["Si", 0.8337, 0.5008, 0.54], ["Si", 0.9997, 0.8346, 0.5405], ["Si", 0.9999, 0.3342, 0.5405], ["C", 0.1667, 0.5, 0.5269], ["C", 0.3333, 0.8333, 0.5269], ["C", 0.1667, 1.0, 0.5269], ["C", 0.3333, 0.3333, 0.5269], ["C", 0.5, 0.6667, 0.5269], ["C", 0.5, 0.1667, 0.5269], ["C", 0.6667, 0.5, 0.5269], ["C", 0.8333, 0.8333, 0.5269], ["C", 0.6667, 1.0, 0.5269], ["C", 0.8333, 0.3333, 0.5269], ["C", 0.0, 0.6667, 0.5269], ["C", 0.0, 0.1667, 0.5269], ["Si", 0.1667, 0.5, 0.4858], ["Si", 0.3333, 0.8333, 0.4858], ["Si", 0.1667, 1.0, 0.4858], ["Si", 0.3333, 0.3333, 0.4858], ["Si", 0.5, 0.6667, 0.4858], ["Si", 0.5, 0.1667, 0.4858], ["Si", 0.6667, 0.5, 0.4858], ["Si", 0.8333, 0.8333, 0.4858], ["Si", 0.6667, 1.0, 0.4858], ["Si", 0.8333, 0.3333, 0.4858], ["Si", 0.0, 0.6667, 0.4858], ["Si", 0.0, 0.1667, 0.4858], ["C", 0.1667, 0.6667, 0.4721], ["C", 0.3333, 0.0, 0.4721], ["C", 0.1667, 0.1667, 0.4721], ["C", 0.3333, 0.5, 0.4721], ["C", 0.5, 0.8333, 0.4721], ["C", 0.5, 0.3333, 0.4721], ["C", 0.6667, 0.6667, 0.4721], ["C", 0.8333, 0.0, 0.4721], ["C", 0.6667, 0.1667, 0.4721], ["C", 0.8333, 0.5, 0.4721], ["C", 0.0, 0.8333, 0.4721], ["C", 0.0, 0.3333, 0.4721], ["Si", 0.1667, 0.6667, 0.4311], ["Si", 0.3333, 0.0, 0.4311], ["Si", 0.1667, 0.1667, 0.4311], ["Si", 0.3333, 0.5, 0.4311], ["Si", 0.5, 0.8333, 0.4311], ["Si", 0.5, 0.3333, 0.4311], ["Si", 0.6667, 0.6667, 0.4311], ["Si", 0.8333, 0.0, 0.4311], ["Si", 0.6667, 0.1667, 0.4311], ["Si", 0.8333, 0.5, 0.4311], ["Si", 0.0, 0.8333, 0.4311], ["Si", 0.0, 0.3333, 0.4311], ["C", 1.0, 0.5, 0.4176], ["C", 0.1667, 0.8333, 0.4176], ["C", 0.0, 0.0, 0.4176], ["C", 0.1667, 0.3333, 0.4176], ["C", 0.3333, 0.6667, 0.4176], ["C", 0.3333, 0.1667, 0.4176], ["C", 0.5, 0.5, 0.4176], ["C", 0.6667, 0.8333, 0.4176], ["C", 0.5, 1.0, 0.4176], ["C", 0.6667, 0.3333, 0.4176], ["C", 0.8333, 0.6667, 0.4176], ["C", 0.8333, 0.1667, 0.4176], ["Si", 1.0, 0.5, 0.3764], ["Si", 0.1667, 0.8333, 0.3764], ["Si", 0.0, 0.0, 0.3764], ["Si", 0.1667, 0.3333, 0.3764], ["Si", 0.3333, 0.6667, 0.3764], ["Si", 0.3333, 0.1667, 0.3764], ["Si", 0.5, 0.5, 0.3764], ["Si", 0.6667, 0.8333, 0.3764], ["Si", 0.5, 1.0, 0.3764], ["Si", 0.6667, 0.3333, 0.3764], ["Si", 0.8333, 0.6667, 0.3764], ["Si", 0.8333, 0.1667, 0.3764], ["C", 0.1667, 0.6667, 0.3627], ["C", 0.3333, 0.0, 0.3627], ["C", 0.1667, 0.1667, 0.3627], ["C", 0.3333, 0.5, 0.3627], ["C", 0.5, 0.8333, 0.3627], ["C", 0.5, 0.3333, 0.3627], ["C", 0.6667, 0.6667, 0.3627], ["C", 0.8333, 0.0, 0.3627], ["C", 0.6667, 0.1667, 0.3627], ["C", 0.8333, 0.5, 0.3627], ["C", 0.0, 0.8333, 0.3627], ["C", 0.0, 0.3333, 0.3627], ["H", 0.1667, 0.6667, 0.3395], ["H", 0.3333, 0.0, 0.3395], ["H", 0.1667, 0.1667, 0.3395], ["H", 0.3333, 0.5, 0.3395], ["H", 0.5, 0.8333, 0.3395], ["H", 0.5, 0.3333, 0.3395], ["H", 0.6667, 0.6667, 0.3395], ["H", 0.8333, 0.0, 0.3395], ["H", 0.6667, 0.1667, 0.3395], ["H", 0.8333, 0.5, 0.3395], ["H", 0.0, 0.8333, 0.3395], ["H", 0.0, 0.3333, 0.3395], ["Si", 0.9989, 0.5037, 0.998], ["Si", 0.1708, 0.8317, 0.9993], ["Si", 0.0044, 0.001, 0.0001], ["Si", 0.1736, 0.3326, 0.9991], ["Si", 0.3308, 0.6591, 0.0015], ["Si", 0.3364, 0.1664, 0.0008], ["Si", 0.5037, 0.499, 0.0024], ["Si", 0.6632, 0.8324, 0.9991], ["Si", 0.5033, 0.0004, 0.0004], ["Si", 0.666, 0.3307, 0.9999], ["Si", 0.8344, 0.6757, 0.0003], ["Si", 0.8361, 0.165, 0.9976], ["C", 0.1662, 0.6638, 0.0139], ["C", 0.3362, 0.0002, 0.0134], ["C", 0.1695, 0.1673, 0.0141], ["C", 0.3352, 0.4965, 0.0145], ["C", 0.498, 0.8307, 0.0136], ["C", 0.5016, 0.3317, 0.0146], ["C", 0.6657, 0.6691, 0.0144], ["C", 0.8335, 0.9978, 0.0123], ["C", 0.6713, 0.167, 0.0133], ["C", 0.8327, 0.5023, 0.0124], ["C", 0.0058, 0.8358, 0.0137], ["C", 0.0037, 0.3349, 0.0108], ["Si", 0.1661, 0.666, 0.0546], ["Si", 0.3336, 0.9999, 0.0545], ["Si", 0.1671, 0.1669, 0.0549], ["Si", 0.3331, 0.4989, 0.0552], ["Si", 0.4998, 0.833, 0.0547], ["Si", 0.5003, 0.3327, 0.0552], ["Si", 0.6667, 0.6677, 0.055], ["Si", 0.833, 0.9994, 0.0541], ["Si", 0.6679, 0.1669, 0.0543], ["Si", 0.8335, 0.5005, 0.054], ["Si", 0.0013, 0.8339, 0.0545], ["Si", 0.0006, 0.3337, 0.0535], ["C", 0.1667, 0.5, 0.0682], ["C", 0.3333, 0.8333, 0.0682], ["C", 0.1667, 1.0, 0.0682], ["C", 0.3333, 0.3333, 0.0682], ["C", 0.5, 0.6667, 0.0682], ["C", 0.5, 0.1667, 0.0682], ["C", 0.6667, 0.5, 0.0682], ["C", 0.8333, 0.8333, 0.0682], ["C", 0.6667, 1.0, 0.0682], ["C", 0.8333, 0.3333, 0.0682], ["C", 0.0, 0.6667, 0.0682], ["C", 0.0, 0.1667, 0.0682], ["Si", 0.1667, 0.5, 0.1094], ["Si", 0.3333, 0.8333, 0.1094], ["Si", 0.1667, 1.0, 0.1094], ["Si", 0.3333, 0.3333, 0.1094], ["Si", 0.5, 0.6667, 0.1094], ["Si", 0.5, 0.1667, 0.1094], ["Si", 0.6667, 0.5, 0.1094], ["Si", 0.8333, 0.8333, 0.1094], ["Si", 0.6667, 1.0, 0.1094], ["Si", 0.8333, 0.3333, 0.1094], ["Si", 0.0, 0.6667, 0.1094], ["Si", 0.0, 0.1667, 0.1094], ["C", 0.1667, 0.6667, 0.1231], ["C", 0.3333, 0.0, 0.1231], ["C", 0.1667, 0.1667, 0.1231], ["C", 0.3333, 0.5, 0.1231], ["C", 0.5, 0.8333, 0.1231], ["C", 0.5, 0.3333, 0.1231], ["C", 0.6667, 0.6667, 0.1231], ["C", 0.8333, 0.0, 0.1231], ["C", 0.6667, 0.1667, 0.1231], ["C", 0.8333, 0.5, 0.1231], ["C", 0.0, 0.8333, 0.1231], ["C", 0.0, 0.3333, 0.1231], ["Si", 0.1667, 0.6667, 0.1641], ["Si", 0.3333, 0.0, 0.1641], ["Si", 0.1667, 0.1667, 0.1641], ["Si", 0.3333, 0.5, 0.1641], ["Si", 0.5, 0.8333, 0.1641], ["Si", 0.5, 0.3333, 0.1641], ["Si", 0.6667, 0.6667, 0.1641], ["Si", 0.8333, 0.0, 0.1641], ["Si", 0.6667, 0.1667, 0.1641], ["Si", 0.8333, 0.5, 0.1641], ["Si", 0.0, 0.8333, 0.1641], ["Si", 0.0, 0.3333, 0.1641], ["C", 1.0, 0.5, 0.1776], ["C", 0.1667, 0.8333, 0.1776], ["C", 0.0, 0.0, 0.1776], ["C", 0.1667, 0.3333, 0.1776], ["C", 0.3333, 0.6667, 0.1776], ["C", 0.3333, 0.1667, 0.1776], ["C", 0.5, 0.5, 0.1776], ["C", 0.6667, 0.8333, 0.1776], ["C", 0.5, 1.0, 0.1776], ["C", 0.6667, 0.3333, 0.1776], ["C", 0.8333, 0.6667, 0.1776], ["C", 0.8333, 0.1667, 0.1776], ["Si", 1.0, 0.5, 0.2187], ["Si", 0.1667, 0.8333, 0.2187], ["Si", 0.0, 0.0, 0.2187], ["Si", 0.1667, 0.3333, 0.2187], ["Si", 0.3333, 0.6667, 0.2187], ["Si", 0.3333, 0.1667, 0.2187], ["Si", 0.5, 0.5, 0.2187], ["Si", 0.6667, 0.8333, 0.2187], ["Si", 0.5, 1.0, 0.2187], ["Si", 0.6667, 0.3333, 0.2187], ["Si", 0.8333, 0.6667, 0.2187], ["Si", 0.8333, 0.1667, 0.2187], ["C", 0.1667, 0.6667, 0.2324], ["C", 0.3333, 0.0, 0.2324], ["C", 0.1667, 0.1667, 0.2324], ["C", 0.3333, 0.5, 0.2324], ["C", 0.5, 0.8333, 0.2324], ["C", 0.5, 0.3333, 0.2324], ["C", 0.6667, 0.6667, 0.2324], ["C", 0.8333, 0.0, 0.2324], ["C", 0.6667, 0.1667, 0.2324], ["C", 0.8333, 0.5, 0.2324], ["C", 0.0, 0.8333, 0.2324], ["C", 0.0, 0.3333, 0.2324], ["H", 0.1667, 0.6667, 0.2557], ["H", 0.3333, 0.0, 0.2557], ["H", 0.1667, 0.1667, 0.2557], ["H", 0.3333, 0.5, 0.2557], ["H", 0.5, 0.8333, 0.2557], ["H", 0.5, 0.3333, 0.2557], ["H", 0.6667, 0.6667, 0.2557], ["H", 0.8333, 0.0, 0.2557], ["H", 0.6667, 0.1667, 0.2557], ["H", 0.8333, 0.5, 0.2557], ["H", 0.0, 0.8333, 0.2557], ["H", 0.0, 0.3333, 0.2557], ["Al", 0.6443, 0.7421, 0.7505], ["Ge", 0.2296, 0.3835, 0.8462], ["O", 0.9442, 0.168, 0.7151], ["O", 0.9178, 0.8085, 0.8045], ["O", 0.52, 0.5363, 0.6323], ["O", 0.3991, 0.9506, 0.7627], ["O", 0.5065, 0.4959, 0.9664], ["O", 0.5179, 0.0305, 0.63], ["O", 0.2048, 0.3297, 0.9624], ["O", 0.3443, 0.7563, 0.807], ["O", 0.3366, 0.1719, 0.9646], ["Al", 0.8286, 0.161, 0.9254], ["O", 0.2569, 0.4464, 0.8112], ["Ge", 0.9726, 0.7805, 0.7685], ["O", 0.6674, 0.6869, 0.6735], ["O", 0.6443, 0.8288, 0.9622], ["Ge", 0.1016, 0.0955, 0.7683], ["O", 0.8297, 0.1565, 0.6295], ["O", 0.9867, 0.3479, 0.6681], ["O", 0.9265, 0.1552, 0.895], ["O", 0.8422, 0.8387, 0.9112], ["O", 0.3691, 0.7982, 0.9233], ["Al", 0.5736, 0.3976, 0.9424], ["O", 0.326, 0.1462, 0.6333], ["O", 0.8518, 0.3288, 0.914], ["Ge", 0.5991, 0.157, 0.8372], ["O", 0.3013, 0.7071, 0.8661], ["Al", 0.0489, 0.1011, 0.8828], ["Ge", 0.4938, 0.683, 0.654], ["O", 0.6731, 0.8495, 0.8619], ["Ge", 0.3367, 0.6004, 0.7226], ["Ge", 0.1318, 0.2512, 0.7133], ["Al", 0.6406, 0.9833, 0.8737], ["O", 0.8313, 0.6604, 0.6302], ["O", 0.0512, 0.9359, 0.7474], ["Ge", 0.5808, 0.0331, 0.769], ["O", 0.511, 0.6326, 0.726], ["O", 0.5002, 0.8544, 0.6712], ["Al", 0.0741, 0.9389, 0.827], ["Ge", 0.5332, 0.8861, 0.9406], ["O", 0.3942, 0.4914, 0.8626], ["O", 0.515, 0.0014, 0.9652], ["O", 0.6258, 0.1392, 0.8008], ["O", 0.552, 0.6489, 0.9198], ["O", 0.8681, 0.4628, 0.8655], ["O", 0.7804, 0.8793, 0.7224], ["Al", 0.7261, 0.47, 0.8502], ["O", 0.7256, 0.5187, 0.8153], ["O", 0.3303, 0.6572, 0.6292], ["O", 0.7038, 0.3484, 0.6297], ["O", 0.6539, 0.0072, 0.9132], ["Ge", 0.7935, 0.7998, 0.8752], ["O", 0.1516, 0.3472, 0.6313], ["Al", 0.8972, 0.322, 0.8753], ["O", 0.1342, 0.844, 0.6315], ["Ge", 0.8215, 0.0618, 0.7422], ["Ge", 0.3263, 0.8341, 0.6833], ["O", 0.6658, 0.1705, 0.672], ["O", 0.0815, 0.6217, 0.9126], ["O", 0.6913, 0.6035, 0.8707], ["Ge", 0.1802, 0.1554, 0.9471], ["O", 0.132, 0.1678, 0.6783], ["O", 0.1536, 0.6814, 0.6708], ["O", 0.093, 0.4199, 0.8658], ["Al", 0.1615, 0.5082, 0.6548], ["O", 0.162, 0.08, 0.8014], ["O", 0.5638, 0.6578, 0.7885], ["O", 0.3176, 0.6304, 0.9658], ["O", 0.9862, 0.8481, 0.6752], ["O", 0.1929, 0.8835, 0.8361], ["O", 0.3067, 0.625, 0.7612], ["O", 0.3274, 0.9998, 0.6762], ["O", 0.0024, 0.525, 0.9622], ["O", 0.0866, 0.7112, 0.7693], ["O", 0.4918, 0.9781, 0.8528], ["O", 0.6367, 0.837, 0.63], ["Al", 0.3776, 0.5107, 0.9403], ["O", 0.3172, 0.7593, 0.7173], ["Al", 0.7232, 0.6531, 0.7981], ["O", 0.0261, 0.0388, 0.6313], ["O", 0.8382, 0.1576, 0.9625], ["Al", 0.817, 0.3451, 0.6616], ["Al", 0.732, 0.7054, 0.936], ["O", 0.1633, 0.1197, 0.9113], ["Al", 0.2052, 0.6933, 0.9444], ["O", 0.7497, 0.1627, 0.8578], ["Al", 0.1606, 0.0234, 0.6566], ["Al", 0.662, 0.0169, 0.6533], ["Al", 0.272, 0.7699, 0.7712], ["Al", 0.898, 0.5009, 0.9281], ["O", 0.5719, 0.2894, 0.851], ["O", 0.1814, 0.8196, 0.9646], ["O", 0.8292, 0.7126, 0.9669], ["Ge", 0.1922, 0.5767, 0.8893], ["O", 0.6491, 0.3221, 0.9648], ["O", 0.0156, 0.532, 0.6297], ["O", 0.2196, 0.2232, 0.7426], ["O", 0.7103, 0.1446, 0.743], ["O", 0.8416, 0.5269, 0.6727], ["Ge", 0.8208, 0.8563, 0.6856], ["Al", 0.3157, 0.8284, 0.8399], ["Al", 0.6632, 0.5147, 0.6582], ["O", 0.5408, 0.3432, 0.6708], ["O", 0.7798, 0.6821, 0.76], ["Al", 0.4979, 0.1701, 0.659], ["O", 0.7444, 0.5317, 0.9264], ["O", 0.2494, 0.5, 0.9153], ["Ge", 0.9915, 0.6832, 0.6542], ["O", 0.443, 0.3825, 0.9172], ["O", 0.3392, 0.569, 0.6763], ["O", 0.0234, 0.0226, 0.9648], ["O", 0.6562, 0.911, 0.7639], ["O", 0.9672, 0.9295, 0.86], ["Al", 0.379, 0.6118, 0.7958], ["O", 0.1803, 0.4325, 0.7162], ["Al", 0.9917, 0.182, 0.654], ["O", 0.9404, 0.1021, 0.772], ["O", 0.1461, 0.2011, 0.8527], ["O", 0.8213, 0.0059, 0.6691], ["Al", 0.5128, 0.5222, 0.8899]]}, "structure_after_r2scan": {"lattice_angstrom": [[9.228, 5.328, 0.0], [-9.228, 5.328, 0.0], [0.0, 0.0, 46.044]], "sites_fractional": [["Si", 0.001, 0.506, 0.594], ["Si", 0.1621, 0.8364, 0.5955], ["Si", 0.0023, 0.0065, 0.5955], ["Si", 0.1656, 0.3373, 0.5958], ["Si", 0.3328, 0.6683, 0.5939], ["Si", 0.3322, 0.1655, 0.5976], ["Si", 0.5012, 0.5048, 0.5962], ["Si", 0.662, 0.8344, 0.5944], ["Si", 0.5006, 0.0053, 0.5949], ["Si", 0.6757, 0.337, 0.5952], ["Si", 0.8326, 0.6681, 0.5943], ["Si", 0.8316, 0.1667, 0.594], ["C", 0.1677, 0.672, 0.5815], ["C", 0.3313, 0.0011, 0.5823], ["C", 0.1696, 0.1717, 0.5822], ["C", 0.3338, 0.501, 0.5816], ["C", 0.4979, 0.8365, 0.581], ["C", 0.5019, 0.3349, 0.5844], ["C", 0.6661, 0.6691, 0.5817], ["C", 0.8328, 0.9999, 0.5817], ["C", 0.6674, 0.1686, 0.5806], ["C", 0.8354, 0.5044, 0.5803], ["C", 0.998, 0.8371, 0.5816], ["C", 0.9989, 0.3362, 0.5816], ["Si", 0.167, 0.6682, 0.5404], ["Si", 0.3326, 0.9998, 0.5409], ["Si", 0.1678, 0.1678, 0.541], ["Si", 0.3335, 0.4995, 0.5406], ["Si", 0.4994, 0.834, 0.5403], ["Si", 0.4998, 0.3333, 0.5416], ["Si", 0.6666, 0.6671, 0.5405], ["Si", 0.8332, 0.9994, 0.5405], ["Si", 0.6669, 0.167, 0.5402], ["Si", 0.8337, 0.5004, 0.54], ["Si", 0.9995, 0.8341, 0.5405], ["Si", 0.9996, 0.3338, 0.5405], ["C", 0.1667, 0.5, 0.5269], ["C", 0.3333, 0.8333, 0.5269], ["C", 0.1667, 1.0, 0.5269], ["C", 0.3333, 0.3333, 0.5269], ["C", 0.5, 0.6667, 0.5269], ["C", 0.5, 0.1667, 0.5269], ["C", 0.6667, 0.5, 0.5269], ["C", 0.8333, 0.8333, 0.5269], ["C", 0.6667, 1.0, 0.5269], ["C", 0.8333, 0.3333, 0.5269], ["C", 0.0, 0.6667, 0.5269], ["C", 0.0, 0.1667, 0.5269], ["Si", 0.1667, 0.5, 0.4858], ["Si", 0.3333, 0.8333, 0.4858], ["Si", 0.1667, 1.0, 0.4858], ["Si", 0.3333, 0.3333, 0.4858], ["Si", 0.5, 0.6667, 0.4858], ["Si", 0.5, 0.1667, 0.4858], ["Si", 0.6667, 0.5, 0.4858], ["Si", 0.8333, 0.8333, 0.4858], ["Si", 0.6667, 1.0, 0.4858], ["Si", 0.8333, 0.3333, 0.4858], ["Si", 0.0, 0.6667, 0.4858], ["Si", 0.0, 0.1667, 0.4858], ["C", 0.1667, 0.6667, 0.4721], ["C", 0.3333, 0.0, 0.4721], ["C", 0.1667, 0.1667, 0.4721], ["C", 0.3333, 0.5, 0.4721], ["C", 0.5, 0.8333, 0.4721], ["C", 0.5, 0.3333, 0.4721], ["C", 0.6667, 0.6667, 0.4721], ["C", 0.8333, 0.0, 0.4721], ["C", 0.6667, 0.1667, 0.4721], ["C", 0.8333, 0.5, 0.4721], ["C", 0.0, 0.8333, 0.4721], ["C", 0.0, 0.3333, 0.4721], ["Si", 0.1667, 0.6667, 0.4311], ["Si", 0.3333, 0.0, 0.4311], ["Si", 0.1667, 0.1667, 0.4311], ["Si", 0.3333, 0.5, 0.4311], ["Si", 0.5, 0.8333, 0.4311], ["Si", 0.5, 0.3333, 0.4311], ["Si", 0.6667, 0.6667, 0.4311], ["Si", 0.8333, 0.0, 0.4311], ["Si", 0.6667, 0.1667, 0.4311], ["Si", 0.8333, 0.5, 0.4311], ["Si", 0.0, 0.8333, 0.4311], ["Si", 0.0, 0.3333, 0.4311], ["C", 1.0, 0.5, 0.4176], ["C", 0.1667, 0.8333, 0.4176], ["C", 0.0, 0.0, 0.4176], ["C", 0.1667, 0.3333, 0.4176], ["C", 0.3333, 0.6667, 0.4176], ["C", 0.3333, 0.1667, 0.4176], ["C", 0.5, 0.5, 0.4176], ["C", 0.6667, 0.8333, 0.4176], ["C", 0.5, 1.0, 0.4176], ["C", 0.6667, 0.3333, 0.4176], ["C", 0.8333, 0.6667, 0.4176], ["C", 0.8333, 0.1667, 0.4176], ["Si", 1.0, 0.5, 0.3764], ["Si", 0.1667, 0.8333, 0.3764], ["Si", 0.0, 0.0, 0.3764], ["Si", 0.1667, 0.3333, 0.3764], ["Si", 0.3333, 0.6667, 0.3764], ["Si", 0.3333, 0.1667, 0.3764], ["Si", 0.5, 0.5, 0.3764], ["Si", 0.6667, 0.8333, 0.3764], ["Si", 0.5, 1.0, 0.3764], ["Si", 0.6667, 0.3333, 0.3764], ["Si", 0.8333, 0.6667, 0.3764], ["Si", 0.8333, 0.1667, 0.3764], ["C", 0.1667, 0.6667, 0.3627], ["C", 0.3333, 0.0, 0.3627], ["C", 0.1667, 0.1667, 0.3627], ["C", 0.3333, 0.5, 0.3627], ["C", 0.5, 0.8333, 0.3627], ["C", 0.5, 0.3333, 0.3627], ["C", 0.6667, 0.6667, 0.3627], ["C", 0.8333, 0.0, 0.3627], ["C", 0.6667, 0.1667, 0.3627], ["C", 0.8333, 0.5, 0.3627], ["C", 0.0, 0.8333, 0.3627], ["C", 0.0, 0.3333, 0.3627], ["H", 0.1667, 0.6667, 0.3395], ["H", 0.3333, 0.0, 0.3395], ["H", 0.1667, 0.1667, 0.3395], ["H", 0.3333, 0.5, 0.3395], ["H", 0.5, 0.8333, 0.3395], ["H", 0.5, 0.3333, 0.3395], ["H", 0.6667, 0.6667, 0.3395], ["H", 0.8333, 0.0, 0.3395], ["H", 0.6667, 0.1667, 0.3395], ["H", 0.8333, 0.5, 0.3395], ["H", 0.0, 0.8333, 0.3395], ["H", 0.0, 0.3333, 0.3395], ["Si", 0.9987, 0.5002, 0.9989], ["Si", 0.1704, 0.8289, 0.9992], ["Si", 0.0016, 0.9962, 0.9999], ["Si", 0.166, 0.3256, 0.999], ["Si", 0.3292, 0.6555, 0.0029], ["Si", 0.3331, 0.1642, 0.001], ["Si", 0.4999, 0.4945, 0.0005], ["Si", 0.6597, 0.8283, 0.9998], ["Si", 0.5001, 0.0001, 0.0011], ["Si", 0.6648, 0.3294, 1.0], ["Si", 0.8326, 0.672, 0.0003], ["Si", 0.8329, 0.1613, 0.9978], ["C", 0.1652, 0.6615, 0.0143], ["C", 0.3334, 0.9982, 0.0137], ["C", 0.1655, 0.1628, 0.0145], ["C", 0.3325, 0.4912, 0.0142], ["C", 0.496, 0.8298, 0.014], ["C", 0.4999, 0.3302, 0.0141], ["C", 0.6624, 0.6644, 0.0139], ["C", 0.8311, 0.9944, 0.0122], ["C", 0.6695, 0.165, 0.0134], ["C", 0.8319, 0.5003, 0.0124], ["C", 0.004, 0.8319, 0.0135], ["C", 0.9993, 0.3309, 0.0114], ["Si", 0.1658, 0.6657, 0.0548], ["Si", 0.3329, 0.9996, 0.0546], ["Si", 0.1664, 0.1661, 0.0548], ["Si", 0.333, 0.4976, 0.0549], ["Si", 0.4994, 0.8329, 0.0549], ["Si", 0.4999, 0.3329, 0.0548], ["Si", 0.6655, 0.6663, 0.0547], ["Si", 0.8327, 0.9988, 0.054], ["Si", 0.6678, 0.1668, 0.0544], ["Si", 0.8333, 0.5002, 0.054], ["Si", 0.0014, 0.8333, 0.0544], ["Si", 0.9998, 0.3328, 0.0536], ["C", 0.1667, 0.5, 0.0682], ["C", 0.3333, 0.8333, 0.0682], ["C", 0.1667, 1.0, 0.0682], ["C", 0.3333, 0.3333, 0.0682], ["C", 0.5, 0.6667, 0.0682], ["C", 0.5, 0.1667, 0.0682], ["C", 0.6667, 0.5, 0.0682], ["C", 0.8333, 0.8333, 0.0682], ["C", 0.6667, 1.0, 0.0682], ["C", 0.8333, 0.3333, 0.0682], ["C", 0.0, 0.6667, 0.0682], ["C", 0.0, 0.1667, 0.0682], ["Si", 0.1667, 0.5, 0.1094], ["Si", 0.3333, 0.8333, 0.1094], ["Si", 0.1667, 1.0, 0.1094], ["Si", 0.3333, 0.3333, 0.1094], ["Si", 0.5, 0.6667, 0.1094], ["Si", 0.5, 0.1667, 0.1094], ["Si", 0.6667, 0.5, 0.1094], ["Si", 0.8333, 0.8333, 0.1094], ["Si", 0.6667, 1.0, 0.1094], ["Si", 0.8333, 0.3333, 0.1094], ["Si", 0.0, 0.6667, 0.1094], ["Si", 0.0, 0.1667, 0.1094], ["C", 0.1667, 0.6667, 0.1231], ["C", 0.3333, 0.0, 0.1231], ["C", 0.1667, 0.1667, 0.1231], ["C", 0.3333, 0.5, 0.1231], ["C", 0.5, 0.8333, 0.1231], ["C", 0.5, 0.3333, 0.1231], ["C", 0.6667, 0.6667, 0.1231], ["C", 0.8333, 0.0, 0.1231], ["C", 0.6667, 0.1667, 0.1231], ["C", 0.8333, 0.5, 0.1231], ["C", 0.0, 0.8333, 0.1231], ["C", 0.0, 0.3333, 0.1231], ["Si", 0.1667, 0.6667, 0.1641], ["Si", 0.3333, 0.0, 0.1641], ["Si", 0.1667, 0.1667, 0.1641], ["Si", 0.3333, 0.5, 0.1641], ["Si", 0.5, 0.8333, 0.1641], ["Si", 0.5, 0.3333, 0.1641], ["Si", 0.6667, 0.6667, 0.1641], ["Si", 0.8333, 0.0, 0.1641], ["Si", 0.6667, 0.1667, 0.1641], ["Si", 0.8333, 0.5, 0.1641], ["Si", 0.0, 0.8333, 0.1641], ["Si", 0.0, 0.3333, 0.1641], ["C", 1.0, 0.5, 0.1776], ["C", 0.1667, 0.8333, 0.1776], ["C", 0.0, 0.0, 0.1776], ["C", 0.1667, 0.3333, 0.1776], ["C", 0.3333, 0.6667, 0.1776], ["C", 0.3333, 0.1667, 0.1776], ["C", 0.5, 0.5, 0.1776], ["C", 0.6667, 0.8333, 0.1776], ["C", 0.5, 1.0, 0.1776], ["C", 0.6667, 0.3333, 0.1776], ["C", 0.8333, 0.6667, 0.1776], ["C", 0.8333, 0.1667, 0.1776], ["Si", 1.0, 0.5, 0.2187], ["Si", 0.1667, 0.8333, 0.2187], ["Si", 0.0, 0.0, 0.2187], ["Si", 0.1667, 0.3333, 0.2187], ["Si", 0.3333, 0.6667, 0.2187], ["Si", 0.3333, 0.1667, 0.2187], ["Si", 0.5, 0.5, 0.2187], ["Si", 0.6667, 0.8333, 0.2187], ["Si", 0.5, 1.0, 0.2187], ["Si", 0.6667, 0.3333, 0.2187], ["Si", 0.8333, 0.6667, 0.2187], ["Si", 0.8333, 0.1667, 0.2187], ["C", 0.1667, 0.6667, 0.2324], ["C", 0.3333, 0.0, 0.2324], ["C", 0.1667, 0.1667, 0.2324], ["C", 0.3333, 0.5, 0.2324], ["C", 0.5, 0.8333, 0.2324], ["C", 0.5, 0.3333, 0.2324], ["C", 0.6667, 0.6667, 0.2324], ["C", 0.8333, 0.0, 0.2324], ["C", 0.6667, 0.1667, 0.2324], ["C", 0.8333, 0.5, 0.2324], ["C", 0.0, 0.8333, 0.2324], ["C", 0.0, 0.3333, 0.2324], ["H", 0.1667, 0.6667, 0.2557], ["H", 0.3333, 0.0, 0.2557], ["H", 0.1667, 0.1667, 0.2557], ["H", 0.3333, 0.5, 0.2557], ["H", 0.5, 0.8333, 0.2557], ["H", 0.5, 0.3333, 0.2557], ["H", 0.6667, 0.6667, 0.2557], ["H", 0.8333, 0.0, 0.2557], ["H", 0.6667, 0.1667, 0.2557], ["H", 0.8333, 0.5, 0.2557], ["H", 0.0, 0.8333, 0.2557], ["H", 0.0, 0.3333, 0.2557], ["Al", 0.6478, 0.7234, 0.7501], ["Ge", 0.2491, 0.3653, 0.8454], ["O", 0.9494, 0.1549, 0.7155], ["O", 0.9268, 0.7896, 0.8031], ["O", 0.5174, 0.53, 0.6322], ["O", 0.4029, 0.9312, 0.7643], ["O", 0.5027, 0.494, 0.9639], ["O", 0.5162, 0.0251, 0.6302], ["O", 0.1695, 0.3067, 0.9632], ["O", 0.351, 0.733, 0.8075], ["O", 0.3307, 0.168, 0.9653], ["Al", 0.8505, 0.1549, 0.9252], ["O", 0.2632, 0.4241, 0.8103], ["Ge", 0.9782, 0.7598, 0.767], ["O", 0.6656, 0.6797, 0.6728], ["O", 0.6267, 0.8181, 0.963], ["Ge", 0.1083, 0.0743, 0.7668], ["O", 0.8277, 0.1513, 0.6296], ["O", 0.9848, 0.3416, 0.6684], ["O", 0.9375, 0.1335, 0.8948], ["O", 0.8852, 0.8335, 0.9075], ["O", 0.404, 0.7712, 0.9262], ["Al", 0.5938, 0.4019, 0.9401], ["O", 0.3233, 0.1389, 0.6333], ["O", 0.8812, 0.3226, 0.9128], ["Ge", 0.6163, 0.1434, 0.8364], ["O", 0.3206, 0.702, 0.868], ["Al", 0.0633, 0.0829, 0.8827], ["Ge", 0.4929, 0.6762, 0.6538], ["O", 0.6876, 0.8379, 0.8633], ["Ge", 0.3403, 0.5875, 0.7218], ["Ge", 0.136, 0.2373, 0.713], ["Al", 0.6593, 0.9757, 0.8734], ["O", 0.8306, 0.6546, 0.6302], ["O", 0.0591, 0.915, 0.7459], ["Ge", 0.5855, 0.0112, 0.7688], ["O", 0.5145, 0.6184, 0.7251], ["O", 0.4999, 0.8466, 0.6714], ["Al", 0.0863, 0.9199, 0.8251], ["Ge", 0.5551, 0.9137, 0.9423], ["O", 0.4168, 0.483, 0.8598], ["O", 0.5058, 0.0073, 0.9653], ["O", 0.6424, 0.1187, 0.8003], ["O", 0.6005, 0.6439, 0.9178], ["O", 0.8871, 0.4509, 0.8629], ["O", 0.7838, 0.8642, 0.7218], ["Al", 0.7417, 0.4564, 0.8487], ["O", 0.7385, 0.5002, 0.8134], ["O", 0.329, 0.652, 0.6295], ["O", 0.7051, 0.3458, 0.6299], ["O", 0.6688, 0.0124, 0.9129], ["Ge", 0.8124, 0.7872, 0.8727], ["O", 0.1496, 0.3422, 0.6313], ["Al", 0.9175, 0.3139, 0.8738], ["O", 0.1335, 0.8392, 0.6316], ["Ge", 0.8259, 0.042, 0.7419], ["Ge", 0.3256, 0.8246, 0.6839], ["O", 0.6638, 0.1633, 0.6722], ["O", 0.1142, 0.6021, 0.914], ["O", 0.7113, 0.5931, 0.8687], ["Ge", 0.1764, 0.1534, 0.948], ["O", 0.1322, 0.1585, 0.6775], ["O", 0.1516, 0.6747, 0.6712], ["O", 0.1175, 0.4051, 0.8675], ["Al", 0.1592, 0.5017, 0.6546], ["O", 0.1723, 0.0612, 0.7997], ["O", 0.5699, 0.6364, 0.7877], ["O", 0.3168, 0.6252, 0.9675], ["O", 0.985, 0.8406, 0.6746], ["O", 0.2052, 0.8647, 0.8348], ["O", 0.3138, 0.6088, 0.7609], ["O", 0.3278, 0.9908, 0.6768], ["O", 0.0113, 0.5208, 0.9632], ["O", 0.0914, 0.6899, 0.7689], ["O", 0.5084, 0.9655, 0.8524], ["O", 0.6356, 0.833, 0.63], ["Al", 0.4436, 0.6043, 0.9405], ["O", 0.3182, 0.7462, 0.7175], ["Al", 0.7301, 0.6322, 0.7967], ["O", 0.0222, 0.0326, 0.631], ["O", 0.8278, 0.146, 0.9624], ["Al", 0.814, 0.338, 0.6619], ["Al", 0.7814, 0.6953, 0.9312], ["O", 0.1766, 0.1182, 0.9124], ["Al", 0.2198, 0.6926, 0.9459], ["O", 0.7685, 0.1523, 0.8571], ["Al", 0.1567, 0.0146, 0.6556], ["Al", 0.66, 0.01, 0.6532], ["Al", 0.2766, 0.7495, 0.7721], ["Al", 0.9258, 0.4893, 0.9282], ["O", 0.5881, 0.2757, 0.8494], ["O", 0.1896, 0.8172, 0.9644], ["O", 0.8269, 0.7091, 0.9669], ["Ge", 0.2265, 0.5604, 0.8902], ["O", 0.6526, 0.3231, 0.9651], ["O", 0.0152, 0.5284, 0.6298], ["O", 0.2247, 0.2034, 0.7412], ["O", 0.7114, 0.1204, 0.7421], ["O", 0.8402, 0.5206, 0.6727], ["Ge", 0.8202, 0.8478, 0.6846], ["Al", 0.3304, 0.8131, 0.84], ["Al", 0.6615, 0.5062, 0.6579], ["O", 0.5389, 0.335, 0.6708], ["O", 0.7856, 0.6652, 0.7586], ["Al", 0.494, 0.1603, 0.6597], ["O", 0.7841, 0.5296, 0.9263], ["O", 0.3146, 0.5005, 0.9133], ["Ge", 0.9902, 0.6757, 0.6539], ["O", 0.4987, 0.356, 0.9089], ["O", 0.3381, 0.5614, 0.6764], ["O", 0.0193, 0.01, 0.9645], ["O", 0.661, 0.8903, 0.7644], ["O", 0.9825, 0.919, 0.857], ["Al", 0.3853, 0.5907, 0.7952], ["O", 0.1845, 0.4177, 0.7168], ["Al", 0.99, 0.1756, 0.654], ["O", 0.9452, 0.0764, 0.7714], ["O", 0.1655, 0.185, 0.8531], ["O", 0.8194, 0.9991, 0.6693], ["Al", 0.5259, 0.5037, 0.889]]}, "definitions": "The barrier for holes is the channel's valence edge less the insulator's, and that for electrons is the insulator's conduction edge less the channel's. By our own rule, the glass's valence edge passes over one filled level for every 20 anions, which in oxides usually puts it 0.2 to 0.7 eV under the highest, and with nitrogen can put it further. Its conduction edge passes over up to as many empty levels that are spread over fewer than ten atoms.", "run_times": ["r²SCAN and HSE06 on the channel's crystal (8 atoms): 8 s on 16 vCPUs (Intel Xeon).", "melt, quench and vibrations of the glass with PET-MAD, 6 runs (116 atoms): 2,377 to 3,209 s each on 4 vCPUs (AMD EPYC).", "r²SCAN relaxation of the glass in the DFT code, 6 runs (116 atoms): 170 to 387 s each on 16 vCPUs (AMD EPYC, Intel Xeon).", "levels of the glass in the DFT code, once with HSE06 and twice with dielectric-dependent PBE0, 6 runs (116 atoms): 204 to 743 s each on 16 vCPUs (AMD EPYC, Intel Xeon).", "melt and quench of the insulator on the channel with PET-MAD, 10 runs (288 atoms): 1,035 to 1,558 s each on 16 vCPUs (AMD EPYC).", "r²SCAN relaxation of the stack in the DFT code, 10 runs (384 atoms): 183 to 391 s each on 16 vCPUs (AMD EPYC, Intel Xeon)."]}